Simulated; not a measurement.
{"formula": "PtS2", "space_group": "P-3m1", "property": "the electronic and static permittivities, Born charges and optical vibrations at Γ", "method": {"name": "the dielectric response, starting from the crystal as relaxed in RPBE", "program": "our DFT code", "run_in": "RPBE", "as_run": ["Our DFT code calculated the response to a field and the vibrations at Γ by perturbation theory in RPBE, for the relaxed crystal. The k-mesh may be coarse for the vibrations. It wasn't refined further, since a small error in their forces would change the static permittivity by under 4%."], "by_quantity": ["birefringence: RPBE, of the electrons alone, at long wavelengths; in size", "refractive index: RPBE, of the electrons alone, at long wavelengths"], "in_general": "Perturbation theory gives the electronic permittivity and, except in most magnets, the Born charges. Where it can't take the ground state's functional, another stands in. Harmonic vibrations give the ions' part. Against measurements, r²SCAN's electronic permittivity was typically 5% off (HSE06's 2%), at worst 31% high or 66% low, and the top frequency 3%. Across 120 crystals, r²SCAN's static permittivity was typically 4% off below 20, and 21% above. Our DFT code gives the electrons' response and force constants. A repeat uses VASP. Our own scripts take slopes where runs give only forces or Berry phases, impose symmetry and sum rules, find the modes, and apply Gonze and Lee's formulas."}, "notes": ["Our DFT code calculated the response to a field and the vibrations at Γ by perturbation theory in RPBE, for the relaxed crystal. The k-mesh may be coarse for the vibrations. It wasn't refined further, since a small error in their forces would change the static permittivity by under 4%."], "caution": "Some of these results are doubtful; see the notes after them.", "values": {"electronic_permittivity": 8.13, "static_permittivity": 8.8, "refractive_index": 2.851, "birefringence": 1.73, "lowest_optical_vibration_at_Γ_in_cm⁻¹": 281, "highest_vibration_at_Γ_without_the_longitudinal_shift_in_cm⁻¹": 318, "highest_vibration_at_Γ_with_the_longitudinal_shift_in_cm⁻¹": 318}, "structure": {"cell": {"a": 3.6, "c": 7.446}, "sites": [["Pt", "1a", 0, 0, 0], ["S", "2d", "1/3", "2/3", 0.1653]], "relaxed_in": "RPBE", "starting_structure": "a measured one from the Crystallography Open Database"}, "notes_on_the_results": {"notes": ["Electronic permittivity ε∞, with the ions held: 10.95 in the plane of a and b and 2.49 along c, with a mean of 8.13. Well below the gap and above the vibrations, the mean gives a refractive index of 2.851, and the birefringence is 1.730, with the lower index for a field along c.", "Born charges in e, as means over directions: Pt +1.78 (principal values 0.00, +2.67 and +2.67), S −0.89 (principal values −1.33, −1.33 and 0.00).", "Static permittivity, with the ions free and the cell held: 11.9 in the plane of a and b and 2.49 along c, with a mean of 8.78. Of the 0.65 that the ions add to the mean, 0.65 comes from the vibration at 298 cm⁻¹ (kinetic energy 75% S and 25% Pt). The polar vibrations' mean frequency, weighted by what each adds and taken over inverse squares, is 298 cm⁻¹.", "Optical vibrations at Γ, without the longitudinal shift, in cm⁻¹: 281 (×2), 298* (×2), 313*, 318. Those marked * are infrared-active. The lowest one's kinetic energy is 100% S, and the highest one's 100% S. With the field that a long polar wave brings, the polar vibrations reach 313 cm⁻¹ at most, so the highest frequency is still the 318 of one that isn't polar."], "on_the_method": {"caveats": ["Its layers, chains or molecules are all but unbound in this functional, so its volume probably depends on where the relaxation stopped."]}}, "run_times": {"this_calculation": ["Our DFT code, RPBE DFPT Γ-point phonons, permittivity and Born charges with their ground state (3 atoms, 243 k-points, 400-point k-mesh for the field's response in a reduced basis): 25 s on 4 vCPUs (AMD EPYC)."]}}